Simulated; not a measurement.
{"formula": "RbCuMn2Cl8", "space_group": "P-3", "property": "orbital make-up of the electronic states", "method": {"name": "r²SCAN+U+rVV10 (U = 1.7 eV on Mn), with Löwdin's projections of the states", "program": "our DFT code", "known_error": "In our tests on eleven compounds of Cr to Ni, VASP's U, which acts on other orbitals than our DFT code's, gave the d states 1 to 9 points more of the valence edge, in one made the lowest empty state another band's, and moved the d states' centre up by up to 0.4 eV and the anion's p down by up to 0.6 in the five where those were compared, while another choice of orbitals often changes a share by 10 to 60% of itself."}, "notes": ["Our DFT code projects the states on free atoms' orbitals, made orthogonal by Löwdin's method, and our own script averages over energy, so counts and shares are approximate.", "A shell's centre is the mean energy of the middle 80% of its filled states, over all its element's atoms, and its marks are the means around their 10% and 90% points. Its count includes its share of the bonds, so a formally empty shell has one too.", "Energies are from the valence-band top, and states are counted down to −12 eV, or −17 for Rb 4p and Cl 3p. A shell may have gaps between its marks, so its centre is a mean and needn't be a level. Weight in a distant band can pull a mark far out, and the centre too.", "The U lowers the filled states of the shell that it acts on and raises the empty ones, so these figures depend on its size.", "The shares of the highest filled and the lowest empty state are means over any states that are degenerate with them. Those within 0.3 eV can differ, since a flatter band nearby can outweigh that state.", "The rest of the states lies in shells that aren't named, such as most elements' outer s, or in no orbital, as between the atoms. Most metals' empty p shells aren't projected on, so their neighbours' counts and shares take in part of that weight.", "These states are calculated without spin–orbit coupling, which would split Rb 4p.", "The remaining notes are on the crystal's structure and ground state.", "r²SCAN binds monovalent Cu in halides too weakly against divalent Cu and the metal, by 0.3 to 0.5 eV for each Cu atom in our tests against measurement. So it makes the real CuCl, CuBr and CuI unstable, and halides with less Cu too stable.", "r²SCAN+U+rVV10 can choose the wrong magnetic order, or give one to a crystal that really has none."], "caution": "The crystal's structure or ground state is in some doubt; see the notes after the results.", "values": {"filled_shells": {"Rb 4p": {"electrons_per_atom": 6.0, "centre_eV": -8.96, "lower_mark_eV": -9.0, "upper_mark_eV": -8.9}, "Cu 3d": {"electrons_per_atom": 9.2, "centre_eV": -3.32, "lower_mark_eV": -4.8, "upper_mark_eV": -1.6}, "Mn 3d": {"electrons_per_atom": 5.2, "centre_eV": -2.88, "lower_mark_eV": -4.3, "upper_mark_eV": -0.7}, "Cl 3p": {"electrons_per_atom": 5.6, "centre_eV": -2.22, "lower_mark_eV": -4.4, "upper_mark_eV": -0.6}}, "shares_within_0.3_eV_of_the_valence_band_top_percent": {"Cl 3p": 77, "Mn 3d": 20, "Cu 3d": 1, "the rest": 2}, "shares_within_0.3_eV_of_the_conduction_band_bottom_percent": {"Cl 3p": 58, "Cu 3d": 33, "Mn 3d": 8, "the rest": 2}, "shares_of_the_highest_filled_state_percent": {"Cl 3p": 86, "Mn 3d": 13}, "shares_of_the_lowest_empty_state_percent": {"Cl 3p": 52, "Cu 3d": 39, "Mn 3d": 6, "the rest": 3}, "other_spins_edge_below_the_valence_band_top_eV": 0.5, "other_spins_edge_above_the_conduction_band_bottom_eV": 3.87, "top_and_bottom_have_opposite_spins": false}, "structure": {"cell": {"a": 6.241, "c": 8.665}, "sites": [["Rb", "1a", 0, 0, 0], ["Cu", "1b", 0, 0, 0.5], ["Mn", "2d", "1/3", "2/3", 0.2727], ["Cl", "2d", "1/3", "2/3", 0.0091], ["Cl", "6g", -0.0243, 0.2936, 0.34]], "relaxed_in": "r²SCAN+U+rVV10 (U = 1.7 eV on Mn)", "starting_structure": "a calculated one from the Alexandria database"}, "ground_state": {"method": "r²SCAN+U+rVV10", "program": "our DFT code", "energy_above_hull_meV_per_atom": 89, "magnetic_order": "ferrimagnetic"}, "notes_on_the_results": {"notes": ["The highest energy at which Rb 4p holds most of the states is −8.91 eV, and the next band begins 3.60 eV above that.", "The remaining notes are on the crystal's structure and ground state.", "The electrons with a U may settle in several states, and this is the lowest that a search found in this cell.", "The crystal has moments on Cu, which has no U, and in our tests on such compounds so narrow a gap in r²SCAN+U+rVV10 was typically a seventh of HSE06's."]}, "run_times": {"this_property": ["Our DFT code, r²SCAN+U+rVV10 single point with density of states (12 atoms, 144 k-points, 700-point k-mesh for the density of states, spin-polarised): 71 s on 16 vCPUs (Intel Xeon)."]}}